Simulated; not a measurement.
{"subject": "Diffusion of one Rh adatom at a B step (with a triangular microfacet) of Hf(0001)", "series": ["Adatoms at a B step (with a triangular microfacet) of Hf(0001), in which the adatom changes", "Rh adatoms at a B step (with a triangular microfacet) of metals' close-packed faces, in which the substrate's metal changes"], "substrate": "The cell has Hf₁₀₈ and one adatom, in 9.48 × 22.45 Å at 90°, and is 26.1 Å high. It was cut from the hcp crystal (a = 3.160 Å in PBEsol, and r²SCAN+rVV10's c/a of 1.577), with close-packed rows along x, and its lowest 54 atoms are held. The slab is the vicinal (1 0 -1 8) face, whose straight steps have no kinks and lie only four or five rows apart. The clean slab was relaxed in each semilocal method, also from one random shake, which found nothing lower by over 0.02 eV. No other reconstruction was tried, whatever the real face does.", "method": {"PBEsol": "Plane-wave PAW in the DFT code, with a cutoff of 420 eV (the middle of a smooth one), 4 × 2 k-points shifted off Γ, Gaussian smearing of 0.15 eV extrapolated to zero, and a dipole correction. Sites and saddles were run without spin, unless a test of each found a lower magnetic state. Each site and saddle is converged to 0.03 eV/Å on DFT's own forces, and each saddle's DFT curvature along its path is negative or nearly zero, unless a doubt says otherwise. Forces had an SCF tolerance of 1e-6 eV an atom, which is looser than the default. Each energy had the default, and the program's search for lower electronic states. In a magnetic slab that search keeps the order of the slab's moments.", "r²SCAN+rVV10": "Converged in the same way at its own lattice constant (+0.8%), with a cutoff of 450 eV. Its points began at PBEsol's, and it had no search of its own for other sites or paths.", "RPBE": "Converged in the same way at its own lattice constant (+2.3%), with a cutoff of 420 eV. Its points began at PBEsol's, and it had no search of its own for other sites or paths.", "search": "The learned potential PET-MAD-S v1.6.0 and then PET-OMAD-S v1.0.0, corrected to this case's 37 PBEsol points, proposed the structures. From 23 unlike places it found 8 sites and traced 7 paths between sites, and 1 exchange with one surface atom, of which DFT followed the lowest if it came within about 0.6 eV of the hops. Every energy here is DFT's, but which sites a saddle joins, and the stability of each point in other directions, rest on that corrected potential.", "left_out": "The energies have no zero-point or thermal part, and no spin–orbit coupling. The cell is neutral, and the surface has no defects but those named."}, "known_errors": ["Against 5 measured barriers along steps, r²SCAN+rVV10's median error is 35% (0.27 eV), and against 10 measured Ehrlich–Schwoebel barriers it is 0.15 eV (120% of their mean size), with 0.68 eV the worst. PBEsol's are 39% and 136%, and RPBE's 30% and 98%. Always guessing the median measured value would err by 18% and 0.05 eV (44%), so both miss our marks. It was noticed afterwards that one measured descent probably counts from a trap at the step's brink. Counted so, r²SCAN+rVV10's median error falls to 0.10 eV (85%), which still misses. Real steps have kinks, at which descent can be easier. On flat faces, mostly of metals, r²SCAN+rVV10's barriers have a median error of 26% against 87 measurements, which misses our mark of 20%.", "Against 26 measured adsorption energies of metal atoms, nearly all on metals, r²SCAN+rVV10's median error is 26% (0.53 eV; always guessing the measured median gives 15%), and it binds too strongly in 21. That misses our mark of 10%.", "A harder search from other starts, begun on another potential, was made for 7 random cases of this sort (1 slower one had not ended, and may do worse). It changed none of 27 barriers by over 0.03 eV, and 1 more had a value in only one of the searches. Rearranged structures are only met by chance, and it met one over 0.1 eV below the usual search's lowest in none of those cases.", "In 4 random cases at steps, one more layer with a finer k-mesh and more vacuum changed barriers by a mean of 0.02 eV (4% of their mean size) and at most 0.05 eV, and adsorption energies by a mean of 0.01 eV (1% or less of their mean size) and at most 0.01 eV. It changed one case's Ehrlich–Schwoebel barriers by more, from +0.09 to -0.06 eV by a hop, and from -0.07 to -0.16 by exchange. Wider terraces weren't tried. "], "meanings": "An adsorption energy is from the clean slab and the free atom, and is negative where the atom binds. The terrace's hop runs along the step, between the first and second rows behind the edge's own. A barrier for descending counts from the lowest site at the brink, or from the terrace's if the brink has none. An Ehrlich–Schwoebel barrier is the descent's saddle less that of the terrace's hop. In an exchange the adatom takes the place of an atom of the edge, and pushes it out to the step's foot. Exchange on the terrace and along the foot isn't covered, though on some (100) faces it is the terrace's easier move.", "doubts": ["Some of these results are doubtful; see the notes after them."], "energies_eV": {"barrier for hopping on the terrace": {"PBEsol": 0.323, "r²SCAN+rVV10": 0.258, "RPBE": 0.283}, "barrier for hopping along the step's foot": {"PBEsol": 0.096, "r²SCAN+rVV10": 0.151, "RPBE": 0.115}, "barrier for descending by a hop": {"PBEsol": 1.74, "r²SCAN+rVV10": 1.691, "RPBE": 1.572}, "Ehrlich–Schwoebel barrier, by a hop": {"PBEsol": 1.328, "r²SCAN+rVV10": 1.273, "RPBE": 1.188}, "barrier for descending by exchange": {"PBEsol": 0.559, "r²SCAN+rVV10": 0.601, "RPBE": 0.709}, "Ehrlich–Schwoebel barrier, by exchange": {"PBEsol": 0.147, "r²SCAN+rVV10": 0.183, "RPBE": 0.325}, "energy at the step's foot, from the terrace": {"PBEsol": -0.569, "r²SCAN+rVV10": -0.646, "RPBE": -0.391}, "adsorption energy at the step's foot": {"PBEsol": -8.104, "r²SCAN+rVV10": -7.346, "RPBE": -6.659}}, "agreement_between_methods": ["The barrier for hopping along the step's foot spans 0.055 eV among these 3 methods, or 46% of their mean size.", "The adsorption energy at the step's foot spans 1.445 eV among these 3 methods, or 20% of their mean size.", "Of descent by a hop and descent by exchange, descent by exchange is lower in PBEsol, r²SCAN+rVV10 and RPBE.", "They agree on the sign of each energy that more than one of them gives."], "rates_per_second": {"about": "At 25, 100, 250 and 400 °C, for crossing one copy of that saddle from the site that its barrier counts from, by transition-state theory with no tunnelling or recrossing. Every method takes PBEsol's prefactors, which treat the adatom alone, on a held slab, as a quantum harmonic oscillator. The prefactors haven't been checked against measurements, and an error of 0.1 eV in a barrier changes a rate 49-fold at 25 °C and 5.6-fold at 400 °C.", "hopping on the terrace": {"prefactor": "3.0e12, 3.0e12, 3.0e12, 3.0e12 (from vibrations of 2.9, 3.1 and 6.0 THz at the site, and 3.1 and 5.7 THz across the saddle)", "PBEsol": "1.0e7, 1.3e8, 2.3e9, 1.1e10", "r²SCAN+rVV10": "1.3e8, 9.8e8, 9.8e9, 3.5e10", "RPBE": "5.0e7, 4.5e8, 5.6e9, 2.3e10", "fastest_over_slowest": "13, 7.5, 4.2, 3.1"}, "hopping along the step's foot": {"prefactor": "1.8e12, 1.8e12, 1.8e12, 1.8e12 (from vibrations of 2.3, 2.9 and 5.0 THz at the site, and 3.7 and 5.0 THz across the saddle)", "note": "The barrier is under 3 kT from 100 °C in PBEsol, and from 250 °C in RPBE, and from 400 °C in r²SCAN+rVV10. The motion is then no longer by separate hops, and the rate is only a scale.", "PBEsol": "4.3e10, 9.1e10, 2.2e11, 3.5e11", "r²SCAN+rVV10": "5.1e9, 1.7e10, 6.3e10, 1.3e11", "RPBE": "2.1e10, 5.1e10, 1.4e11, 2.5e11", "fastest_over_slowest": "8.5, 5.5, 3.4, 2.6"}, "descending by a hop": {"prefactor": "2.8e12, 2.8e12, 2.8e12, 2.8e12 (from vibrations of 2.9, 3.3 and 6.1 THz at the site, and 4.0 and 5.4 THz across the saddle)", "PBEsol": "1.1e-17, 8.9e-12, 4.8e-5, 2.6e-1", "r²SCAN+rVV10": "7.4e-17, 4.1e-11, 1.4e-4, 6.1e-1", "RPBE": "7.6e-15, 1.6e-9, 2.0e-3, 4.7e0", "fastest_over_slowest": "6.9e2, 1.9e2, 42, 18"}, "descending by exchange": {"prefactor": "3.0e12, 3.0e12, 3.0e12, 3.0e12 (assumed to be that for hopping on the terrace, so these rates may be tenfold off or more)", "PBEsol": "1.1e3, 8.5e4, 1.2e7, 1.9e8", "r²SCAN+rVV10": "2.1e2, 2.3e4, 4.8e6, 9.4e7", "RPBE": "3.1e0, 8.0e2, 4.4e5, 1.5e7", "fastest_over_slowest": "3.4e2, 1.1e2, 28, 13"}}, "sites_and_saddles_in_PBEsol": {"terrace site": {"nearest_neighbours_A": "1 Hf at 2.50, 2 Hf at 2.52", "distance_beyond_the_edge's_row_A": -3.6, "height_over_the_edge's_row_A": 1.84, "most_displaced_atom_of_the_slab": "Hf, by 0.05 Å", "adatom's_Hirshfeld_moment_muB": 0.0, "change_in_the_work_function_eV": -0.01, "atoms_around_the_adatom_A": "Rh 0.00 0.00 0.00; Hf 0.00 -1.37 -2.09; Hf 1.56 1.32 -1.48; Hf -1.56 1.32 -1.48; Hf 3.14 -1.40 -2.05; Hf -3.14 -1.40 -2.05; Hf 0.00 3.92 -1.00"}, "saddle on the terrace": {"energy_over_the_terrace_site_eV": 0.323, "nearest_neighbours_A": "1 Hf at 2.49, 1 Hf at 2.50, 1 Hf at 2.63", "distance_beyond_the_edge's_row_A": -4.31, "height_over_the_edge's_row_A": 1.84, "most_displaced_atom_of_the_slab": "Hf, by 0.14 Å", "adatom's_Hirshfeld_moment_muB": 0.0, "change_in_the_work_function_eV": 0.0, "adatom's_rough_share_of_the_motion_along_the_path": 0.74, "atoms_around_the_adatom_A": "Rh 0.00 0.00 0.00; Hf 1.32 -0.72 -1.98; Hf -0.30 2.08 -1.35; Hf -1.77 -0.67 -1.83; Hf 2.85 2.01 -1.29; Hf -0.27 0.70 -4.11"}, "site at the brink": {"energy_over_the_terrace_site_eV": -0.09, "nearest_neighbours_A": "2 Hf at 2.49, 1 Hf at 2.50", "distance_beyond_the_edge's_row_A": -0.85, "height_over_the_edge's_row_A": 1.77, "most_displaced_atom_of_the_slab": "Hf, by 0.07 Å", "adatom's_Hirshfeld_moment_muB": 0.0, "change_in_the_work_function_eV": 0.06, "atoms_around_the_adatom_A": "Rh 0.00 0.00 0.00; Hf 1.56 1.26 -1.48; Hf -1.56 1.26 -1.48; Hf 0.00 -1.41 -2.07; Hf 3.15 -1.34 -1.99; Hf -3.16 -1.34 -1.99"}, "saddle of the descent by a hop": {"energy_over_the_terrace_site_eV": 1.651, "nearest_neighbours_A": "2 Hf at 2.39", "distance_beyond_the_edge's_row_A": 1.01, "height_over_the_edge's_row_A": 1.37, "most_displaced_atom_of_the_slab": "Hf, by 0.13 Å", "adatom's_Hirshfeld_moment_muB": 0.0, "change_in_the_work_function_eV": 0.07, "adatom's_rough_share_of_the_motion_along_the_path": 0.9, "atoms_around_the_adatom_A": "Rh 0.00 0.00 0.00; Hf -1.70 -0.64 -1.55; Hf 1.70 -0.64 -1.55; Hf 0.00 0.71 -3.65; Hf 0.00 -3.28 -2.02; Hf -1.59 3.33 -3.00; Hf 1.59 3.33 -3.00"}, "saddle of the descent by exchange": {"energy_over_the_terrace_site_eV": 0.469, "nearest_neighbours_A": "1 Hf at 2.48, 1 Hf at 2.51, 1 Hf at 2.70, 1 Hf at 2.71", "distance_beyond_the_edge's_row_A": -1.12, "height_over_the_edge's_row_A": 1.29, "most_displaced_atom_of_the_slab": "Hf, by 0.81 Å", "adatom's_Hirshfeld_moment_muB": 0.0, "change_in_the_work_function_eV": 0.02, "adatom's_rough_share_of_the_motion_along_the_path": 0.29, "atoms_around_the_adatom_A": "Rh 0.00 0.00 0.00; Hf -0.78 2.16 -0.94; Hf 1.23 -1.56 -1.54; Hf 2.15 1.24 -1.06; Hf -2.07 -1.11 -1.36; Hf -0.40 0.19 -3.41; Hf -3.79 1.48 -1.03"}, "site at the step's foot": {"energy_over_the_terrace_site_eV": -0.569, "nearest_neighbours_A": "1 Hf at 2.46, 2 Hf at 2.68, 2 Hf at 2.82", "distance_beyond_the_edge's_row_A": 2.17, "height_over_the_edge's_row_A": -0.42, "most_displaced_atom_of_the_slab": "Hf, by 0.14 Å", "adatom's_Hirshfeld_moment_muB": 0.0, "change_in_the_work_function_eV": 0.09, "atoms_around_the_adatom_A": "Rh 0.00 0.00 0.00; Hf 0.00 -0.84 -2.32; Hf 1.54 -2.19 -0.03; Hf -1.55 -2.19 -0.03; Hf 1.55 1.83 -1.49; Hf -1.55 1.83 -1.49; Hf 3.21 -0.85 -2.16; Hf -3.21 -0.85 -2.17"}, "saddle along the step's foot": {"energy_over_the_terrace_site_eV": -0.473, "nearest_neighbours_A": "1 Hf at 2.48, 1 Hf at 2.51, 1 Hf at 2.61", "distance_beyond_the_edge's_row_A": 2.14, "height_over_the_edge's_row_A": -0.49, "most_displaced_atom_of_the_slab": "Hf, by 0.22 Å", "adatom's_Hirshfeld_moment_muB": 0.0, "change_in_the_work_function_eV": 0.06, "adatom's_rough_share_of_the_motion_along_the_path": 0.85, "atoms_around_the_adatom_A": "Rh 0.00 0.00 0.00; Hf -0.84 -0.80 -2.19; Hf 0.79 -2.38 0.12; Hf 0.78 1.97 -1.53; Hf 2.29 -0.78 -1.96; Hf -2.33 -2.12 -0.01; Hf -2.31 1.75 -1.38"}}, "clean_surface": {"work_function_eV": {"PBEsol": 4.03, "r²SCAN+rVV10": 4.02, "RPBE": 3.82}, "largest_Hirshfeld_moment_of_an_atom_muB": {"PBEsol": 0.0, "r²SCAN+rVV10": 0.84, "RPBE": 0.0}}, "free_atom": {"moment_muB": {"PBEsol": 3.0, "r²SCAN+rVV10": 3.0, "RPBE": 3.0}}, "notes_on_the_results": {"doubts": ["For the saddle on the terrace and saddle of the descent by exchange, the program warned in r²SCAN+rVV10 that a lower magnetic order may exist.", "For the site at the brink, the program warned in r²SCAN+rVV10 that it couldn't confirm the electronic state as the lowest.", "For the site at the brink and saddle along the step's foot, the program warned in RPBE that it couldn't rule out a lower magnetic state.", "The clean slab is magnetic in r²SCAN+rVV10 (up to 0.84 μB on an atom), but not in PBEsol and RPBE. That magnetism may be an error of the functional, which its values then carry."]}, "run_times": ["r²SCAN+rVV10 relaxation of a bulk metal in the DFT code (2 atoms): 16 s on 8 vCPUs (AMD EPYC).", "r²SCAN+rVV10 relaxation of a clean slab (108 atoms): 656 s on one H100.", "PBEsol relaxation of a bulk metal in the DFT code (2 atoms): 10 s on 8 vCPUs (AMD EPYC).", "PBEsol relaxation of a clean slab, 2 runs (108 atoms): 37 to 56 s each on one H100.", "search for sites and paths on the learned potential PET-MAD-S v1.6.0 (109 atoms): 292 s on 8 vCPUs (Intel Xeon).", "PBEsol single points that steer the search in the DFT code, 6 runs (109 atoms): 27 to 36 s each on one H100.", "search for sites and paths on the learned potential PET-OMAD-S v1.0.0, corrected to the DFT points so far, 4 runs (109 atoms): 187 to 453 s each on 8 vCPUs (AMD EPYC, Intel Xeon).", "PBEsol points that settle a minimum, and its search for lower states, in the DFT code, 5 runs (109 atoms): 71 to 88 s each on one H100.", "PBEsol points that settle a saddle, and its search for lower states, in the DFT code, 4 runs (109 atoms): 81 to 98 s each on one H100.", "PBEsol single point of a clean slab, with the search for lower states, in the DFT code (108 atoms): 53 s on one H100.", "PBEsol states of a free atom in the DFT code (1 atoms): 15 s on 8 vCPUs (AMD EPYC).", "PBEsol single points for the adatom's vibrations in the DFT code, 6 runs (109 atoms): 45 to 62 s each on one H100.", "r²SCAN+rVV10 single point of a clean slab, with the search for lower states, in the DFT code (108 atoms): 179 s on one H100.", "r²SCAN+rVV10 states of a free atom in the DFT code (1 atoms): 35 s on 8 vCPUs (AMD EPYC).", "r²SCAN+rVV10 points that settle a minimum, and its search for lower states, in the DFT code, 3 runs (109 atoms): 273 to 392 s each on one H100.", "r²SCAN+rVV10 points that settle a saddle, and its search for lower states, in the DFT code, 4 runs (109 atoms): 297 to 544 s each on one H100.", "RPBE relaxation of a bulk metal in the DFT code (2 atoms): 22 s on 8 vCPUs (AMD EPYC).", "RPBE relaxation of a clean slab, 2 runs (108 atoms): 85 to 247 s each on one H100.", "RPBE single point of a clean slab, with the search for lower states, in the DFT code (108 atoms): 235 s on one H100.", "RPBE states of a free atom in the DFT code (1 atoms): 13 s on 8 vCPUs (AMD EPYC).", "RPBE points that settle a minimum, and its search for lower states, in the DFT code, 3 runs (109 atoms): 233 to 276 s each on one H100.", "RPBE points that settle a saddle, and its search for lower states, in the DFT code, 4 runs (109 atoms): 244 to 320 s each on one H100."]}